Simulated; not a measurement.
{"formula": "Ba2LaSbO6", "space_group": "C2/m", "property": "vacancy", "of": {"defect": "La vacancy", "charge": 0}, "method": {"name": "r²SCAN supercell, relaxed in a fixed cell", "program": "dft", "known_error": "In 25 pure metals the vacancy's energy was 0.3 eV from the measured one on average and up to 1.1 eV off, and five vacancies other than O's in compounds with a gap were 0.2 to 1.1 eV too low; no alloy or metallic compound was checked, and of magnetic compounds only two oxides, whose O vacancies were 0.3 and 0.9 eV too high."}, "notes": ["Only the neutral defect was calculated, though in a crystal with a gap a charged one may cost less.", "The values leave out spin–orbit coupling.", "The remaining notes are on the crystal's structure and ground state.", "The gap in r²SCAN is typically 20 to 30% too narrow, by our tests."], "values": {"formation_energy_with_its_atom_put_in_its_element_eV": null, "element_as": null, "change_of_net_moment_muB": null}, "structure": {"cell": {"a": 10.554, "b": 6.095, "c": 6.152, "beta": 125.24}, "sites": [["Ba", "4i", 0.2481, 0, 0.7441], ["La", "2a", 0, 0, 0], ["Sb", "2d", 0, 0.5, 0.5], ["O", "4i", 0.2721, 0, 0.2139], ["O", "8j", 0.0312, 0.2689, 0.3045]], "relaxed_in": "r²SCAN", "starting_structure": "a calculated one from the Materials Project"}, "ground_state": {"method": "r²SCAN", "program": "dft", "energy_above_hull_meV_per_atom": 0, "magnetic_order": "none"}, "notes_on_the_results": {"notes": ["Its energy isn't settled. Of the 19 atoms over 5.0 Å away, it moves 5 by more than the 0.5 Å that is allowed. The largest such move is O's 0.92 Å, so the supercell may be too small for it, or the crystal unstable. In a supercell of 60 atoms that repeats every 10.6 Å, the calculation gave 11.86 eV for the vacancy, against double hcp La (space group P6_3/mmc). The vacancy is set against the supercell relaxed without it, which lies 0.02 eV above the undistorted crystal. The cell's net moment changed by 1.00 μB. A lone vacancy's energy in this crystal may be very different, so nothing here counts as a value. A learned potential (PET-OMat) gave DFT its first guess. Six further starting structures for DFT had a new bond between two of the vacancy's anions, or one anion moved into the empty site. One of the second kind gave the lowest form.", "The remaining notes are on the crystal's structure and ground state.", "The crystal's relaxation began in space group P2_1/c with 20 atoms in the primitive cell, and ended within 0.03 Å of the higher symmetry of space group C2/m."]}, "run_times": {"this_property": ["The learned potential PET-OMat, relaxations of a supercell with a vacancy (59 atoms, 1 defect position): 74 s on 16 vCPUs (AMD EPYC).", "r²SCAN relaxation in a fixed cell, 19 runs (6 k-points): from 13 s (59 atoms, 4 steps) to 96 s (59 atoms, 22 steps) on 16 vCPUs (AMD EPYC), summing to 16 min.", "r²SCAN single point, 23 runs: from 20 s (59 atoms, 6 k-points, spin-polarised) to 1.7 min (59 atoms, 3×3×3 k-mesh, spin-polarised) on 16 vCPUs (AMD EPYC), summing to 14 min.", "r²SCAN single point, 2 runs (10 atoms): 5 s (36 k-points) and 10 s (162 k-points) on 4 vCPUs (AMD EPYC).", "Together these used 8.4 vCPU-hours.", "Its runs, timed or not, include those on the perfect crystal, but not any shared ones behind its element's energy."]}}